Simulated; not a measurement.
{"formula": "Fe3Co", "space_group": "Cmme", "property": "electric field gradients and quadrupole couplings", "method": {"name": "r²SCAN", "program": "dft", "known_error": "In our tests on 74 crystals, none a known magnet or with a U, 83 quadrupole couplings lay typically 10% from the measured ones, but small ones can be far off, and in four salts with nearly degenerate d orbitals Fe's Mössbauer splittings were mostly 1.6 to 3 times too large."}, "notes": ["The gradients are for atoms at rest. Vzz is the tensor's principal value of largest size. A coupling is the size of eQVzz/h, for the isotope's tabulated quadrupole moment Q (Stone, IAEA, INDC(NDS)-0833, 2021). A site's number counts its element's sites in the structure's order.", "The gradients are those of the magnetic state, whose order, uneven filling of the orbitals or slight distortion can give a site a gradient or an asymmetry that the structure's symmetry forbids. Where it makes a site's atoms differ, the largest is given. An NQR line leaves out the hyperfine field of that order, which would split it.", "The remaining notes are on the crystal's structure and ground state.", "r²SCAN puts the magnetic metals Cr, Fe and Co too low in energy beside many of their compounds, so one that has been made can seem unstable, most of all where that element is among its competing phases.", "r²SCAN can give a metal moments that are too large, or that the real one lacks, and can choose the wrong order."], "caution": "Some of these results are doubtful; see the notes after them.", "values": {"sites": {"Fe1": {"Vzz_1e21_V_per_m2": 0.15, "asymmetry": 0.76}, "Fe2": {"Vzz_1e21_V_per_m2": 0.76, "asymmetry": 0.34}, "Fe3": {"Vzz_1e21_V_per_m2": 0.34, "asymmetry": 0.32}, "Co": {"Vzz_1e21_V_per_m2": -1.25, "asymmetry": 0.23, "Vzz_axis": "along c", "isotope": "59Co", "quadrupole_coupling_size_MHz": 12.7, "highest_NQR_line_MHz": 2.7}}}, "structure": {"cell": {"a": 2.847, "b": 4.037, "c": 16.075}, "sites": [["Fe", "4g", 0, 0.25, 0.0633], ["Fe", "4g", 0, 0.25, 0.3161], ["Fe", "4g", 0, 0.25, 0.8107], ["Co", "4g", 0, 0.25, 0.5615]], "relaxed_in": "r²SCAN", "starting_structure": "a calculated one from the Alexandria database"}, "ground_state": {"method": "r²SCAN", "program": "dft", "energy_above_hull_meV_per_atom": 88, "magnetic_order": "ferromagnetic"}, "notes_on_the_results": {"notes": ["By Löwdin's projections, Co's d orbitals hold 7.71 electrons, and dxy + dx²−y² − (dxz + dyz)/2 − dz² is −0.04, with z along the axis of Vzz. These counts move charge from anions to cations, so they compare only between sites with like neighbours, and to about 0.03 electron. A positive imbalance makes Vzz more positive, but uneven p orbitals, which aren't counted, often outweigh it.", "At Fe1, Fe2 and Fe3, a coarser mesh of k-points may change the gradient by up to a quarter, or by 0.04 × 10²¹ V/m² where it is small.", "The remaining notes are on the crystal's structure and ground state.", "Another structure of this formula, one from the Materials Project in space group P4/mmm, lies 83 meV per atom below the crystal."]}, "run_times": {"this_property": ["r²SCAN single point with electric field gradients, 2 runs (8 atoms, spin-polarised): 72 s (1,936 k-points) and 2.0 min (4,624 k-points) on 16 vCPUs (AMD EPYC).", "r²SCAN single point (8 atoms, 1,200 k-points, spin-polarised): 47 s on 16 vCPUs (AMD EPYC).", "Together these used 64 vCPU-minutes."]}}